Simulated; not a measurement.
{"formula": "BaRh2B2", "space_group": "I4/mmm", "property": "surface energy and work function", "of": {"face": "(1 0 1)", "termination": "half a plane of Ba, with Rh at 0.92 Å beneath it as cut"}, "method": {"name": "r²SCAN on a slab", "program": "dft", "known_error": "In our r²SCAN tests, work functions were 0.2 eV too low on average and up to 0.7 (37 faces of 16 crystals), and five elements' mean surface energies within 21% of measurement; compounds' are untested."}, "notes": ["Those differ slightly, which adds to the error of any difference between the runs, and can by itself fail a check.", "The surface stress is rough: in our test on one face of a metal, it went from 0.8 to 1.9 N/m with the mesh and the thickness.", "The cut leaves half of one plane on each side, and a face that ends in a whole plane can have very different values.", "The slab is bare and stoichiometric. A learned potential (PET-OMat) chose its cut and starting positions, from which r²SCAN relaxed it. A reconstruction may have been missed, and no other thickness was tried."], "caution": "The crystal's structure or ground state is in some doubt; see the notes after the results.", "values": {"surface_energy_J_per_m2": 1.56, "work_function_eV": 2.28, "tensile_surface_stress_averaged_over_directions_N_per_m": 0.6, "outer_atoms_move_out_from_slab_middle_A": {"Ba": -0.05}}, "structure": {"cell": {"a": 3.909, "c": 11.441}, "sites": [["Ba", "2a", 0, 0, 0], ["Rh", "4d", 0, 0.5, 0.25], ["B", "4e", 0, 0, 0.3172]], "relaxed_in": "r²SCAN", "starting_structure": "a measured one from the Crystallography Open Database", "slab": {"atoms": 40, "thickness_A": 14.8, "surface_cell": {"a": 6.35, "b": 7.82, "gamma": 72.1}}}, "ground_state": {"method": "r²SCAN", "program": "dft", "energy_above_hull_meV_per_atom": 0, "magnetic_order": "none"}, "notes_on_the_results": {"notes": ["The cut breaks 16.9 Ba–B (3.47 Å), 16.9 Ba–Rh (3.46 Å), 8.5 Ba–Ba (3.91 Å), 8.5 Rh–B (2.10 Å) and 8.5 Rh–Rh (2.76 Å) bonds per nm², besides 4.2 Ba–B (3.63 Å) contacts, for the two new faces together.", "Another cut of this face gives 1.49 J/m².", "The remaining notes are on the crystal's structure and ground state.", "Learned potentials relaxed some other structures of this formula and put them higher, and DFT didn't calculate them, so one may still be lower."]}, "run_times": {"this_property": ["The learned potential PET-OMat, first guess at the structure, which DFT may not use (5 atoms): 10 s on 4 vCPUs (AMD EPYC).", "The learned potential PET-OMat, screening and relaxations of candidate slabs, 3 runs (at most 112 atoms): from 28 s (1 face) to 1.8 min (12 faces) on 16 vCPUs (AMD EPYC), summing to 3.0 min.", "r²SCAN relaxation in a fixed cell, 4 runs (cell with vacuum): from 25 s (20 atoms, 60 k-points, 6 steps) to 56 s (30 atoms, 50 k-points, 5 steps) on 16 vCPUs (AMD EPYC), summing to 2.6 min.", "r²SCAN single point (30 atoms, 100 k-points, cell with vacuum): 87 s on 16 vCPUs (AMD EPYC).", "r²SCAN single point, 5 runs: from 18 s (10 atoms, 1,200 k-points) to 60 s (40 atoms, 63 k-points, cell with vacuum) on 16 vCPUs (AMD EPYC), summing to 3.4 min.", "r²SCAN single point, 2 runs (5 atoms): 45 s (3,528 k-points) and 64 s (2,352 k-points) on 4 vCPUs (AMD EPYC).", "Together these used 2.9 vCPU-hours.", "These runs were for 4 cuts of its faces together."]}}